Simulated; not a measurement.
{"material": "amorphous Hf₇₁Si₂₃La₆ oxide", "family": "amorphous high-κ oxides", "design": {"base": "Hf", "second": "Si", "second_percent": 23, "third": "La", "third_percent": 6, "fourth": null, "fourth_percent": 0, "nitrogen": 0}, "nominal_atomic_percent": {"Hf": 23.91, "La": 2.02, "O": 66.33, "Si": 7.74}, "method": "One cell of this glass, which learned potentials quenched from the melt and DFT then relaxed. One cell's values scatter about the glass's. Springs kept the hot anions from pairing. So fast a quench leaves more disorder than a real glass has, and the composition may really crystallise or unmix. VASP then calculated the cells in r²SCAN+rVV10 at one k-point, without spin. A cell counts as relaxed if no force is over 0.15 eV/Å. A learned potential proposes how the ions follow a strain or a field, and directions in which it slides are pinned. That can leave one cell's modulus a fifth too high. The moduli are Voigt's averages, an upper bound. Neighbours are counted within 1.32 times the cation's usual distance to its three nearest anions, and their means are over the cations. The mean bond length averages each kind of bond's median. The formation energy is from the elements' crystals and molecules, whose runs had their own cutoff and k-meshes, with no correction. The electrons' responses are plain r²SCAN's. The spectrum is of independent electrons on a finer mesh, with the empty bands raised by HSE06's shift. Tauc's line is fitted where α is 30,000 to 200,000 per cm, and no gap is given where it ends well below the cells' lowest transitions. The index is at 633 nm, from ε∞ in a finite field, with that spectrum's dispersion.", "check_against_measurements": {"summary": "Against measurements on dense films and bulk glasses of oxides and oxynitrides, this method's mean error, and its root-mean-square error in a change, were: density 1% low and 5% (45 cases); Young's modulus 18% low and 21% (29 cases); index 1% high and 3% (34 cases); dielectric constant κ 3% low and 37% (76 cases); Tauc gap 13% low and 23% (31 cases, and 1 with no value). Over amorphous materials of all sorts, they were 1% high and 2% for 50 bond lengths, and 1% high and 13% for 53 coordination numbers. No formation energy or thermal conductivity was compared.", "properties": {"density": {"bar": "met", "least_change_taken_as_resolved": "12%"}, "Young's modulus": {"bar": "missed, with an error in a change of 21% (23% among films), against a bar of 11% and 64% for predicting no change", "least_change_taken_as_resolved": "26%"}, "refractive index": {"bar": "missed, with an error in a change of 4.1% among films, against a bar of 3.5% and 19% for predicting no change", "least_change_taken_as_resolved": "7%"}, "dielectric constant κ": {"bar": "missed, with an error in a change of 37% (45% among films), against a bar of 15% and 90% for predicting no change", "least_change_taken_as_resolved": "57%"}, "Tauc gap": {"bar": "missed, with an error in a change of 23%, against a bar of 9% and 39% for predicting no change", "least_change_taken_as_resolved": "26%"}, "mean bond length": {"bar": "missed, with an error in a change of 2.7% among films, against a bar of 2% and 22% for predicting no change", "least_change_taken_as_resolved": "4%"}, "mean coordination number": {"bar": "missed, with an error in a change of 13% (15% among films), against a bar of 10% and 69% for predicting no change", "least_change_taken_as_resolved": "17%"}}}, "atoms_in_the_cell": {"Hf": 24, "La": 2, "O": 67, "Si": 8}, "density_g_per_cm3": 7.442, "youngs_modulus_gpa": 96.351, "mean_coordination": 5.794, "mean_bond_length_angstrom": 2.066, "formation_energy_ev_per_atom": -3.522, "bulk_modulus_gpa": 89.473, "shear_modulus_gpa": 36.482, "failures": [], "structure_from_the_learned_potential": {"cubic_cell_side_angstrom": 11.088, "positions_angstrom": {"Hf": [[10.341, 4.686, 10.905], [7.445, 9.452, 10.613], [11.084, 9.881, 10.834], [9.976, 7.562, 8.533], [2.155, 3.307, 9.02], [5.41, 4.325, 2.494], [9.571, 4.019, 7.692], [3.564, 4.638, 5.579], [2.284, 5.699, 0.143], [6.889, 5.483, 5.222], [3.814, 6.915, 2.891], [0.878, 9.437, 6.314], [5.794, 2.212, 5.538], [4.407, 8.017, 6.648], [1.319, 1.447, 0.986], [2.985, 1.304, 3.971], [0.294, 2.609, 5.569], [10.864, 10.538, 3.1], [7.607, 8.537, 5.676], [4.967, 4.647, 8.489], [8.687, 0.861, 5.285], [9.443, 1.505, 10.799], [1.587, 4.298, 3.065], [7.95, 6.381, 2.227]], "La": [[3.9, 10.595, 10.251], [10.5, 6.318, 5.149]], "O": [[10.589, 0.424, 1.271], [6.204, 7.093, 6.243], [7.601, 1.932, 11.057], [4.33, 10.982, 3.507], [1.083, 4.745, 9.798], [9.459, 2.33, 6.451], [9.156, 10.554, 10.573], [8.013, 8.342, 1.676], [0.031, 0.7, 9.701], [1.884, 7.123, 2.053], [4.318, 8.702, 2.112], [8.392, 4.942, 6.376], [5.581, 8.635, 10.684], [8.544, 10.187, 6.017], [10.304, 6.679, 2.738], [5.725, 3.437, 0.85], [4.156, 1.1, 5.797], [2.214, 3.143, 4.938], [2.368, 2.559, 2.368], [10.509, 1.076, 4.402], [8.963, 7.663, 6.803], [4.527, 0.09, 7.908], [0.234, 6.788, 0.136], [9.854, 5.628, 8.971], [11.037, 8.943, 1.619], [1.87, 0.61, 5.675], [0.255, 8.897, 9.183], [3.763, 6.13, 6.917], [2.953, 9.611, 6.459], [2.332, 5.748, 4.336], [8.781, 10.423, 3.299], [10.891, 10.885, 7.193], [7.257, 4.649, 3.399], [3.565, 4.58, 9.918], [6.809, 1.008, 6.848], [3.397, 7.235, 10.709], [9.538, 3.16, 9.538], [10.79, 2.753, 0.585], [5.974, 9.541, 6.589], [5.576, 6.361, 9.234], [3.478, 5.091, 1.876], [6.779, 10.453, 9.002], [4.223, 8.332, 4.524], [7.227, 1.771, 4.337], [5.074, 1.249, 10.626], [5.695, 4.097, 6.338], [2.357, 2.075, 10.479], [0.845, 4.738, 1.317], [8.074, 6.999, 4.31], [6.922, 10.535, 1.247], [4.154, 8.479, 8.579], [0.228, 9.149, 4.513], [0.721, 2.308, 7.75], [8.575, 8.067, 9.781], [4.61, 2.981, 3.988], [10.998, 3.94, 4.06], [6.13, 3.311, 9.298], [3.44, 3.563, 7.462], [0.465, 7.612, 6.837], [0.065, 4.46, 6.601], [1.594, 0.286, 2.869], [6.474, 9.374, 3.68], [2.206, 0.302, 8.205], [8.757, 5.306, 0.822], [1.807, 10.654, 0.21], [5.842, 6.319, 2.049], [4.873, 5.603, 4.303]], "Si": [[0.611, 0.735, 8.209], [7.573, 9.737, 2.451], [6.119, 2.451, 10.71], [4.806, 9.469, 3.436], [4.717, 7.582, 9.836], [0.283, 7.325, 1.698], [6.109, 10.83, 7.612], [3.183, 0.172, 6.813]]}}, "structure_relaxed_by_dft": {"cubic_cell_side_angstrom": 10.934, "positions_angstrom": {"Hf": [[10.254, 4.658, 10.706], [7.514, 9.402, 10.514], [10.715, 9.813, 10.455], [10.051, 7.484, 8.293], [2.306, 3.218, 8.889], [5.248, 4.255, 2.384], [8.989, 4.143, 7.722], [3.549, 4.36, 5.449], [2.361, 5.629, 10.914], [6.67, 5.328, 5.177], [3.801, 6.951, 2.718], [0.832, 9.484, 6.48], [5.693, 1.808, 5.012], [4.369, 7.849, 6.546], [1.29, 1.344, 0.837], [2.751, 1.257, 3.964], [10.864, 2.952, 5.432], [10.724, 10.374, 3.105], [7.605, 8.447, 5.476], [5.224, 4.439, 8.19], [8.649, 0.744, 5.559], [9.19, 1.653, 10.828], [1.543, 4.271, 2.916], [7.912, 6.166, 2.214]], "La": [[3.818, 10.088, 10.196], [10.644, 6.545, 4.864]], "O": [[10.331, 0.412, 1.25], [6.175, 7.088, 5.967], [7.388, 2.153, 0.286], [4.505, 0.117, 3.664], [1.11, 4.639, 9.576], [9.04, 2.523, 6.405], [8.94, 10.784, 10.05], [7.841, 8.096, 1.624], [0.091, 0.976, 9.618], [1.847, 7.235, 2.147], [4.251, 8.852, 2.024], [7.232, 4.84, 7.175], [5.816, 8.367, 10.617], [8.428, 9.939, 6.375], [10.131, 6.655, 2.45], [5.141, 3.188, 0.808], [3.963, 1.208, 5.838], [1.945, 3.013, 4.906], [2.131, 2.462, 2.338], [10.309, 1.135, 4.351], [8.902, 7.429, 6.697], [4.451, 0.027, 7.902], [0.509, 6.961, 10.839], [9.683, 5.648, 8.927], [10.789, 8.936, 1.501], [1.893, 0.197, 5.511], [0.291, 9.221, 8.586], [4.046, 5.864, 6.776], [2.899, 9.371, 6.717], [2.258, 5.589, 4.329], [8.746, 9.676, 3.65], [10.59, 0.276, 6.947], [7.084, 4.44, 3.332], [3.601, 4.622, 9.615], [6.646, 0.977, 6.677], [3.639, 7.138, 10.782], [9.275, 3.187, 9.454], [10.72, 2.799, 0.618], [5.834, 9.428, 6.356], [5.803, 5.985, 9.319], [3.347, 5.067, 1.836], [6.731, 10.113, 8.803], [4.053, 8.303, 4.416], [7.347, 1.271, 4.164], [5.208, 0.717, 10.748], [5.579, 3.659, 5.873], [2.563, 2.05, 10.425], [0.848, 4.913, 1.205], [8.097, 6.672, 4.289], [7.379, 10.492, 1.34], [4.38, 8.082, 8.529], [0.215, 9.048, 4.625], [0.648, 2.643, 7.571], [9.131, 8.312, 9.945], [4.334, 2.904, 3.782], [10.711, 4.131, 3.84], [5.817, 2.866, 9.192], [3.495, 3.455, 7.308], [0.633, 7.481, 6.833], [10.352, 4.713, 6.353], [1.642, 0.093, 2.726], [6.369, 9.175, 3.615], [2.086, 0.591, 8.02], [8.605, 5.133, 0.743], [1.683, 10.384, 0.046], [5.743, 6.229, 1.948], [4.81, 5.53, 4.196]], "Si": [[0.493, 1.081, 8.056], [7.599, 9.442, 2.509], [5.861, 2.184, 10.694], [4.736, 9.47, 3.429], [4.977, 7.254, 9.822], [0.334, 7.365, 1.515], [6.018, 10.627, 7.487], [3.146, 0.14, 6.791]]}}, "run_times": ["melt and quench on the learned potential PET-MAD-S 1.6 (with VASP's single points, to correct its pressure), 6 runs (98 to 101 atoms): 6,379 to 7,712 s each on 4 vCPUs (AMD EPYC).", "r²SCAN+rVV10 relaxation in VASP, 6 runs (98 to 101 atoms): 505 to 2,772 s each on 16 vCPUs (AMD EPYC, Intel Xeon).", "r²SCAN response to a field in VASP, 4 runs (98 to 101 atoms): 1,038 to 2,305 s each on 16 vCPUs (AMD EPYC, Intel Xeon).", "r²SCAN+rVV10 force constants in VASP, 4 runs (98 to 101 atoms): 791 to 1,494 s each on 16 vCPUs (AMD EPYC).", "r²SCAN+rVV10 elastic constants in VASP, 6 runs (98 to 101 atoms): 761 to 1,760 s each on 16 vCPUs (AMD EPYC, Intel Xeon).", "HSE06 levels in VASP, 4 runs (98 to 101 atoms): 190 to 408 s each on 16 vCPUs (AMD EPYC, Intel Xeon).", "r²SCAN optical spectrum in VASP, 4 runs (98 to 101 atoms): 795 to 1,044 s each on 16 vCPUs (AMD EPYC, Intel Xeon)."]}